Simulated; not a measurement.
{"formula": "NiPdAu2O4", "space_group": "C2/m", "property": "magnetic moments under pressure", "method": {"name": "r²SCAN+U (U = 2.4 eV on Ni), from cells of slightly less and more volume with the shape and atoms relaxed, at 0 K", "program": "dft", "known_error": "In our tests of r²SCAN on three strongly magnetic metals, the net moment's fall with pressure was within 12% of the measured one in two of them, but three times too small in YFe₂, and in 29 crystals whose d ln m/d ln V was 1 or more, another meta-GGA found no magnetic order in half, and typically differed by a factor of two in the rest."}, "notes": ["The values leave out spin–orbit coupling.", "The remaining notes are on the crystal's structure and ground state.", "r²SCAN+U can choose the wrong magnetic order, or give one to a crystal that really has none."], "caution": "The crystal's structure or ground state is in some doubt; see the notes after the results.", "values": {"log_moment_slope_with_log_volume": 0.02, "hydrostatic_bulk_modulus_GPa": 152}, "structure": {"cell": {"a": 12.306, "b": 3.073, "c": 5.329, "beta": 98.01}, "sites": [["Ni", "2a", 0, 0, 0], ["Pd", "2d", 0, 0.5, 0.5], ["Au", "4i", 0.252, 0, 0.7456], ["O", "4i", 0.0844, 0, 0.688], ["O", "4i", 0.4181, 0, 0.8035]], "relaxed_in": "r²SCAN+U (U = 2.4 eV on Ni)", "starting_structure": "a calculated one, made by putting other elements into a structure from the Materials Project or the Crystallography Open Database and relaxing it with the learned potential PET-OMat"}, "ground_state": {"method": "r²SCAN+U", "program": "dft", "energy_above_hull_meV_per_atom": 0, "magnetic_order": "antiferromagnetic"}, "notes_on_the_results": {"notes": ["With 2% less and more volume (steps of 0.02 in ln V), and the shape and atoms relaxed, in the same magnetic order, the pressure changes by +3.18 and −2.90 GPa, which is a bulk modulus of 152 GPa. Each 1% of volume changes a by 0.07%, b by 0.44% and c by 0.50%, and the angles too.", "The integral of the spin density's size, which is 0.25 μB per atom, changes by −0.05% when squeezed and by +0.05% when stretched, so d ln m/d ln V is 0.02.", "The remaining notes are on the crystal's structure and ground state.", "The crystal comes out as a metal with its U, which suits insulators: a U favours moments, and an order of charges or orbitals that would open a gap can be missed."]}, "run_times": {"this_property": ["r²SCAN+U relaxation in a fixed cell, 9 runs (16 atoms, 448 k-points, spin-polarised): from 1.7 min (2 steps) to 2.8 min (4 steps) on 16 vCPUs (AMD EPYC), summing to 21 min."]}}